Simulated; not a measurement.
{"formula": "CsLi2Cl3", "space_group": "Pbcn", "property": "Seebeck coefficient against doping and temperature", "of": {"carriers": "electrons"}, "method": {"name": "Boltzmann equation at a constant relaxation time, on r²SCAN's bands with spin–orbit coupling and without rVV10", "program": "The DFT code and BoltzTraP2 26.3.1", "known_error": "In our only tests with gaps over 1 eV in r²SCAN, on three oxides and TiCoSb, whose gaps reach 2.2 eV, it fell short of all 14 measured coefficients, typically by a third. Our checks add no k-points between the lines that a note describes, so a value can occasionally be off by several times what they show, above all where many bands cross near an edge, as in a supercell."}, "notes": ["Each mass is that of one parabolic band with as many electrons and the same conductivity or Seebeck coefficient.", "The values without an axis are for grains of all orientations side by side.", "While one sign of carrier conducts, the coefficient depends on how the relaxation time changes with energy, and not on its length. The second set of values has scattering in proportion to the density of states, which in doped crystals missed measurements by more, nearly always falling short, and sometimes had the wrong sign.", "The highest power factor is sought among the dopings of 10¹⁷ to 10²¹ per cm³ that give the coefficient the carriers' own sign, and leave the Fermi level within 0.5 eV of the gap.", "Doping only moves the Fermi level in the static crystal's bands, which is crude at 10²¹ per cm³. Phonon drag and polarons are left out, and whether the crystal can be so doped or so heated isn't calculated.", "The remaining notes are on the crystal's structure and ground state.", "The gap of a halide in r²SCAN+rVV10 is typically 25 to 35% too narrow, by our tests."], "caution": "Some of these results are doubtful; see the notes after them.", "structure": {"cell": {"a": 12.282, "b": 7.302, "c": 6.75}, "sites": [["Cs", "4c", 0, 0.1893, 0.25], ["Li", "8d", 0.1864, 0.3526, 0.7378], ["Cl", "4c", 0, 0.6786, 0.25], ["Cl", "8d", 0.2436, 0.0992, 0.5557]], "relaxed_in": "r²SCAN+rVV10", "starting_structure": "a calculated one from the Materials Project"}, "values": {"net_doping_per_cm3": [1e+18, 1e+19, 1e+20, 1e+21], "seebeck_coefficient_microvolt_per_K": {"300 K": [-383, -194, -59, null], "600 K": [-473, -278, -110, null], "900 K": [-527, -331, -150, null]}, "seebeck_coefficient_with_scattering_by_density_of_states_microvolt_per_K": {"300 K": [-338, -154, -36, null], "600 K": [-425, -232, -74, null], "900 K": [-476, -281, -106, null]}, "seebeck_coefficient_by_axis_microvolt_per_K": {"a": {"300 K": [-383, -194, -60, null], "600 K": [-474, -279, -111, null], "900 K": [-528, -332, -152, null]}, "b": {"300 K": [-383, -194, -59, null], "600 K": [-473, -278, -110, null], "900 K": [-527, -331, -151, null]}, "c": {"300 K": [-383, -194, -58, null], "600 K": [-472, -278, -109, null], "900 K": [-525, -329, -148, null]}}, "conductivity_over_relaxation_time_1e18_per_ohm_m_s": {"300 K": [0.065, 0.65, 6.2, null], "600 K": [0.063, 0.63, 6.0, null], "900 K": [0.061, 0.61, 5.9, null]}, "conductivity_over_relaxation_time_by_axis_1e18_per_ohm_m_s": {"a": {"300 K": [0.066, 0.65, 6.2, null], "600 K": [0.064, 0.64, 6.1, null], "900 K": [0.062, 0.62, 6.0, null]}, "b": {"300 K": [0.067, 0.67, 6.3, null], "600 K": [0.065, 0.65, 6.2, null], "900 K": [0.063, 0.63, 6.1, null]}, "c": {"300 K": [0.063, 0.63, 5.9, null], "600 K": [0.061, 0.61, 5.8, null], "900 K": [0.059, 0.58, 5.6, null]}}, "fermi_level_above_the_conduction_band_bottom_eV": {"300 K": [-0.05, 0.02, 0.18, null], "600 K": [-0.15, -0.03, 0.16, null], "900 K": [-0.28, -0.1, 0.14, null]}, "conductivity_mass_in_electron_masses": {"300 K": [0.43, 0.43, 0.46, null], "600 K": [0.44, 0.45, 0.47, null], "900 K": [0.46, 0.46, 0.48, null]}, "seebeck_mass_in_electron_masses": {"300 K": [0.42, 0.42, 0.43, null], "600 K": [0.43, 0.43, 0.43, null], "900 K": [0.43, 0.43, 0.44, null]}, "highest_power_factor_over_relaxation_time_1e10_W_per_m_K2_s": {"300 K": 2.7, "600 K": 7.4, "900 K": 13}, "doping_at_that_power_factor_per_cm3": {"300 K": 2e+19, "600 K": 7e+19, "900 K": 1e+20}, "seebeck_coefficient_at_that_power_factor_microvolt_per_K": {"300 K": -132, "600 K": -133, "900 K": -135}, "gap_of_these_bands_eV": 6.29}, "ground_state": {"method": "r²SCAN+rVV10", "program": "dft", "energy_above_hull_meV_per_atom": 1, "magnetic_order": "none"}, "notes_on_the_results": {"notes": ["The bands have a gap of 6.29 eV, against a gap of 6.30 eV without spin–orbit coupling. Without spin–orbit coupling the ground state has a narrower gap, of 6.20 eV, but these bands' own was kept.", "The sums count the calculated bands' states within 1.2 eV of the band edges, with BoltzTraP2's limit on the Fermi function's argument (fd._FD_XMAX) set to 60. For the second set, our script finds the mean squared velocity at each energy in bins of 0.005 meV, on up to eight randomly shifted k-meshes.", "BoltzTraP2 interpolated the bands from 369 k-points that symmetry leaves distinct, and misses further points near the edges by about 1 meV. The crystal's lattice planes lie up to 12.3 Å apart, so each k-point near a band edge was put on a line of 16 across the zone, at right angles to those planes. As a check, the sums were repeated with lines of half as many, and with a Fourier series that is smoother from one line to the next, each time with other random shifts. That changes the given tables of Seebeck coefficients and conductivities by 2% or less, with a coefficient's size taken as at least 86 μV/K and at most 500.", "A null Seebeck coefficient at one doping is where the Fermi level would lie over 0.5 eV beyond the gap, which wasn't calculated."]}, "run_times": {"this_property": ["r²SCAN single point (24 atoms, 18 k-points): 12 s on 4 vCPUs (AMD EPYC).", "r²SCAN single point (24 atoms, 64 k-points): 17 s on 16 vCPUs (AMD EPYC).", "r²SCAN single point with band energies (24 atoms, 18 k-points, bands at 54 k-points): 17 s on 16 vCPUs (AMD EPYC).", "r²SCAN single point with band energies (24 atoms, 18 k-points, bands at 4 k-points): 19 s on 4 vCPUs (AMD EPYC).", "r²SCAN+SOC single point with band energies, 3 runs (24 atoms, 18 k-points): from 29 s (bands at 63 k-points) to 43 s (bands at 22 k-points) on 16 vCPUs, summing to 1.9 min.", "r²SCAN+SOC single point with band energies, 2 runs (24 atoms, 18 k-points, bands at 141 k-points): 3.3 to 5.2 min each on 16 vCPUs (Intel Xeon).", "BoltzTraP2, band interpolation and Boltzmann transport, 3 runs (24 atoms, 34 bands): from 22 s (199 irreducible k-points) to 38 s (369 irreducible k-points) on 4 vCPUs (AMD EPYC), summing to 92 s.", "Together these used 3.1 vCPU-hours."]}}